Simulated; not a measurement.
{"reaction": "Ti(NHMe)(NMe2)3 → TiH(NMe2)3 + HN=CH2", "what": "β-Hydride elimination from NHMe in tris(dimethylamido)(methylamido)titanium, in the gas", "ligands": {"NHMe": "methylamido", "NMe2": "dimethylamido"}, "about": "Each species is calculated as one uncharged molecule in vacuum, in its lowest form found, whatever its form in a real solid, liquid or vapour. Molecules are chosen to fill series, and some have never been made.", "series": ["β-Hydride elimination from NHMe in M(NHMe)(NMe2)3, in the gas", "β-Hydride elimination from X in Ti(NMe2)3X, in the gas", "β-Hydride elimination from NHMe in Ti(NHMe)Z3, in the gas"], "method": {"program": "The DFT code, in Gaussian basis sets, with all electrons and scalar relativity (X2C).", "structures": "Shapes, conformers and spins were searched with the learned potential OrbMol-v2. The lowest few of each spin were then relaxed in PBE0-D3(BJ), which also gave the harmonic vibrations. That used x2c-TZVPPall on C and H, and the energies' basis on other atoms.", "energies": "Single points on those structures, each with a search for lower electronic states, in x2c-TZVPPall (quadruple zeta from K on) with added diffuse functions, and with no counterpoise correction. Open shells are unrestricted, and so is a singlet where that lowers it. Each species has the spin that is lowest in ωB97M-V, which is the main method. ωB97M(2) is a double hybrid.", "CCSD(T)": "On restricted Hartree–Fock orbitals, in x2c-TZVPPall, plus MP2's change on going to x2c-QZVPPall with added diffuse functions. Hf to Hg instead have cc-pwCVTZ-PP and cc-pwCVQZ-PP, with core potentials. The valence is correlated, with any shells just under it, and the rest is frozen. It isn't extrapolated to a complete basis.", "thermal_terms": "An ideal gas at 1 bar, of rigid rotors with PBE0-D3(BJ)'s unscaled harmonic vibrations. The entropy of modes under about 100 cm⁻¹ is damped by Grimme's formula. Only one conformer counts, so entropies and free energies of floppy molecules are rough. All the methods share these terms, and the spin–orbit shift.", "charges_and_bond_orders": "Intrinsic charges and spin populations come from the DFT code's own form of intrinsic atomic orbitals, and bond orders are Wiberg–Mayer indices in similar orbitals.", "spin_orbit_coupling": "Only degenerate radicals' first-order lowering is counted, from their PBE0 orbitals, or for a free atom from the DFT code's built-in PBE atom."}, "check_against_measurements": "This kind of step is unchecked, as the check had no such case. On 16 measured enthalpies of reductive elimination (of H2, CH4, SiH4 or a halogen, mostly from groups 13 and 14), ωB97M-V is off by a mean of 11 kJ/mol (3.7%), and passes the marks that were set beforehand.", "check_of_the_search": "Of 139 random reactions that were searched again, with 2.5 times the effort and other random starts, 0 of 263 species and 2 of 32 saddles came out over 4 kJ/mol lower. The largest fall in a barrier was 41 kJ/mol (13%). The reaction enthalpies moved by a mean of 0.1 kJ/mol (0.04%). That leaves out 1 whose repeat hadn't ended.", "products_less_reactants": {"enthalpy_at_298_K_kJ_per_mol": {"ωB97M-V": 191.5, "PBE0-D3(BJ)": 209.6, "r²SCAN-D4": 207.1, "ωB97M(2)": 196.5, "CCSD(T)": 195.4}, "agreement": "The 5 values agree on its sign. They span 18 kJ/mol, or 9% of ωB97M-V's.", "its_parts_kJ_per_mol": {"ωB97M-V electronic energy": 208.4, "spin–orbit shift": 0.0, "PBE0-D3(BJ) zero-point energy": -17.1, "heating to 298 K": 0.2}, "PBE0-D3(BJ)_entropy_at_298_K_J_per_mol_K": 146, "ωB97M-V_Gibbs_energy_at_1_bar_kJ_per_mol": {"298 K": 148, "500 K": 116, "700 K": 84}, "D3(BJ)_dispersion's_part_of_PBE0's_value_kJ_per_mol": 13.8}, "barrier": {"path": "One step, in the reactant's spin, in which a hydrogen moves from the ligand's β carbon to the centre, through a four-membered ring. No other mechanism was searched, and one may be faster.", "search": "It's the lowest found in 40 tries with the learned potential OrbMol-v2, refined in PBE0-D3(BJ). It was followed downhill to both sides in PBE0-D3(BJ) too.", "check_against_measurements": "This reaction counts as unchecked, as the check had too few cases like it. A check on 9 measured activation energies (of β-hydride elimination from alkyls of B, Al and Ga, and of the decay of SiH4, Si2H6 and GeH4) missed its marks, as only 5 gave a saddle in PBE0. With ωB97M-V added for such saddles, 9 of the same cases give one, and ωB97M-V is off by a mean of 10 kJ/mol (6.3%), and most on Si2H6, whose saddle lies under its products. Its changes between like molecules are 83% off, and too few are clear for a verdict.", "from_the_separate_reactants_to_the_saddle_without_tunnelling": {"enthalpy_at_298_K_kJ_per_mol": {"ωB97M-V": 200.5, "PBE0-D3(BJ)": 215.6, "r²SCAN-D4": 210.1, "ωB97M(2)": 202.9, "CCSD(T)": 199.4}, "agreement": "The 5 values agree on its sign. They span 16 kJ/mol, or 8% of ωB97M-V's.", "its_parts_kJ_per_mol": {"ωB97M-V electronic energy": 213.8, "spin–orbit shift": 0.0, "PBE0-D3(BJ) zero-point energy": -10.3, "heating to 298 K": -3.0}, "PBE0-D3(BJ)_entropy_at_298_K_J_per_mol_K": -21, "ωB97M-V_Gibbs_energy_at_1_bar_kJ_per_mol": {"298 K": 207, "500 K": 209, "700 K": 210}, "D3(BJ)_dispersion's_part_of_PBE0's_value_kJ_per_mol": -3.7}, "saddle_in_PBE0-D3(BJ)": {"imaginary_wavenumber_cm⁻¹": 164, "breaking": [{"bond": "C–H", "length_Å": 2.325, "order": 0.07}, {"bond": "Ti–N", "length_Å": 2.394, "order": 0.23}], "forming": [{"bond": "Ti–H", "length_Å": 1.768, "order": 0.68}], "moving_hydrogen's_intrinsic_charge_e": -0.37, "centre's_intrinsic_charge_e": 1.26, "atoms_Å": "Ti 0.000 0.000 0.000; C 1.021 2.174 -1.430; N -0.226 2.050 -1.217; H 1.541 1.391 -1.977; H 1.610 3.045 -1.138; H 1.529 0.803 0.377; H -0.605 2.833 -0.692; C 0.298 -2.821 0.872; N 0.569 -1.429 1.129; C 1.307 -1.263 2.354; H 1.227 -3.406 0.792; H -0.291 -3.265 1.688; H -0.267 -2.944 -0.051; H 2.267 -1.798 2.316; H 0.751 -1.662 3.217; H 1.523 -0.211 2.540; C -1.152 -0.738 -2.664; N -0.108 -0.869 -1.687; C 1.006 -1.649 -2.163; H -0.796 -0.237 -3.577; H -1.546 -1.720 -2.963; H -1.983 -0.151 -2.271; H 0.702 -2.673 -2.423; H 1.453 -1.207 -3.066; H 1.786 -1.714 -1.401; C -1.768 0.466 2.338; N -1.533 0.700 0.934; C -2.704 1.272 0.321; H -2.597 -0.239 2.500; H -2.034 1.401 2.853; H -0.884 0.060 2.826; H -3.585 0.629 0.462; H -2.955 2.250 0.762; H -2.565 1.415 -0.750"}}, "rates": {"method": "Transition-state theory for this one path, with no tunnelling or recrossing. It's capped where the step or its reverse would outrun the collisions of hard spheres 5 Å across. It's the forward rate alone, in the high-pressure limit, so a small molecule at a reactor's pressure can be far slower, and a surface far faster. The rates aren't checked against measurements, and an error of 10 kJ/mol changes one 8-fold at 300 °C. The methods share their entropies, whose error can be tenfold too, and isn't in the spread.", "200 °C": {"log10_of_the_rate_per_s": {"ωB97M-V": -10.0, "PBE0-D3(BJ)": -11.7, "r²SCAN-D4": -11.1, "ωB97M(2)": -10.3, "CCSD(T)": -9.9}, "spread_across_methods_in_powers_of_ten": 1.8, "in_ωB97M-V": {"set_by": "the saddle", "ΔH_kJ_per_mol": 200, "log10_of_the_prefactor_of_exp(−ΔH/RT)_per_s": 12.0}}, "300 °C": {"log10_of_the_rate_per_s": {"ωB97M-V": -6.0, "PBE0-D3(BJ)": -7.4, "r²SCAN-D4": -6.9, "ωB97M(2)": -6.2, "CCSD(T)": -5.9}, "spread_across_methods_in_powers_of_ten": 1.5, "in_ωB97M-V": {"set_by": "the saddle", "ΔH_kJ_per_mol": 199, "log10_of_the_prefactor_of_exp(−ΔH/RT)_per_s": 12.2}}, "400 °C": {"log10_of_the_rate_per_s": {"ωB97M-V": -3.2, "PBE0-D3(BJ)": -4.3, "r²SCAN-D4": -3.9, "ωB97M(2)": -3.4, "CCSD(T)": -3.1}, "spread_across_methods_in_powers_of_ten": 1.3, "in_ωB97M-V": {"set_by": "the saddle", "ΔH_kJ_per_mol": 199, "log10_of_the_prefactor_of_exp(−ΔH/RT)_per_s": 12.3}}}, "species": [{"species": "Ti(NHMe)(NMe2)3", "name": "tris(dimethylamido)(methylamido)titanium", "formula": "C7H22N4Ti", "spin": "singlet", "starts_relaxed": {"by the learned potential": 32, "by DFT, until clearly higher": 2}, "in_PBE0-D3(BJ)": {"bonds_to_the_centre": [{"ligand": "NHMe", "count": 1, "distances_Å": {"Ti–N": 1.913}, "bond_order": 0.94, "relaxed_force_constant_N_per_m": 289, "ligand's_intrinsic_charge_e": -0.38}, {"ligand": "NMe2", "count": 3, "distances_Å": {"Ti–N": 1.895}, "bond_order": 0.98, "relaxed_force_constant_N_per_m": 303, "ligand's_intrinsic_charge_e": -0.31}], "angles_degrees": {"N–Ti–N": [106, 108, 109, 110, 111, 112]}, "centre's_charge_e": {"intrinsic": 1.33, "Bader": 2.12}, "dipole_moment_D": 0.48, "highest_filled_level_eV": -5.82, "orbital_gap_eV": 5.41, "zero_point_energy_kJ_per_mol": 781.8, "entropy_at_298_K_J_per_mol_K": 594, "strongest_harmonic_infrared_bands_[cm⁻¹,km/mol]": [[599, 115], [624, 131], [992, 399], [2966, 699], [3000, 285]], "atoms_Å": "Ti 0.000 0.000 0.000; C 2.608 1.451 -0.431; N 1.175 1.488 -0.258; H 2.925 1.796 -1.424; H 3.139 2.058 0.313; H 2.969 0.426 -0.318; H 0.822 2.435 -0.275; C 1.100 -2.665 0.930; N 0.865 -1.260 1.120; C 1.415 -0.764 2.358; H 2.176 -2.897 0.923; H 0.648 -3.263 1.734; H 0.675 -2.994 -0.018; H 2.500 -0.931 2.415; H 0.961 -1.257 3.230; H 1.241 0.311 2.456; C -1.624 -1.501 -1.996; N -0.367 -0.902 -1.635; C 0.607 -0.994 -2.689; H -2.052 -1.039 -2.899; H -1.513 -2.575 -2.208; H -2.348 -1.395 -1.187; H 0.819 -2.041 -2.953; H 0.266 -0.491 -3.606; H 1.550 -0.529 -2.392; C -2.262 0.230 2.035; N -1.626 0.555 0.791; C -2.359 1.513 0.003; H -3.259 -0.209 1.878; H -2.398 1.119 2.668; H -1.662 -0.492 2.590; H -3.367 1.152 -0.247; H -2.470 2.476 0.521; H -1.845 1.709 -0.946"}}, {"species": "TiH(NMe2)3", "name": "tris(dimethylamido)hydridotitanium", "formula": "C6H19N3Ti", "spin": "singlet", "starts_relaxed": {"by the learned potential": 32, "by DFT, until clearly higher": 1}, "in_PBE0-D3(BJ)": {"bonds_to_the_centre": [{"ligand": "H", "count": 1, "distances_Å": {"Ti–H": 1.736}, "bond_order": 0.77, "relaxed_force_constant_N_per_m": 151, "ligand's_intrinsic_charge_e": -0.39}, {"ligand": "NMe2", "count": 3, "distances_Å": {"Ti–N": 1.88}, "bond_order": 1.03, "relaxed_force_constant_N_per_m": 323, "ligand's_intrinsic_charge_e": -0.28}], "angles_degrees": {"H–Ti–N": [107], "N–Ti–N": [112]}, "centre's_charge_e": {"intrinsic": 1.22, "Bader": 2.03}, "dipole_moment_D": 1.99, "highest_filled_level_eV": -6.28, "orbital_gap_eV": 5.75, "zero_point_energy_kJ_per_mol": 659.5, "entropy_at_298_K_J_per_mol_K": 513, "strongest_harmonic_infrared_bands_[cm⁻¹,km/mol]": [[640, 269], [985, 409], [1647, 376], [2977, 563], [3018, 201]], "atoms_Å": "Ti 0.000 0.000 0.000; H -0.969 1.381 0.409; C 2.142 0.970 1.492; N 1.290 -0.187 1.354; C 1.583 -1.230 2.295; H 3.198 0.719 1.324; H 1.864 1.745 0.768; H 2.057 1.420 2.490; H 0.915 -2.079 2.145; H 1.470 -0.883 3.332; H 2.615 -1.591 2.184; C 2.153 0.474 -2.105; N 0.792 0.356 -1.667; C -0.174 0.581 -2.716; H 2.838 0.292 -1.276; H 2.363 1.473 -2.511; H 2.384 -0.253 -2.896; H -1.195 0.501 -2.327; H -0.074 1.583 -3.151; H -0.069 -0.152 -3.529; C -1.833 -1.741 1.169; N -1.149 -1.486 -0.077; C -1.508 -2.400 -1.125; H -1.544 -1.004 1.927; H -2.922 -1.672 1.055; H -1.597 -2.738 1.566; H -0.964 -2.164 -2.040; H -1.269 -3.437 -0.850; H -2.584 -2.361 -1.345"}}, {"species": "HN=CH2", "name": "methanimine", "formula": "CH3N", "smiles": "C=N", "spin": "singlet"}], "run_times": ["search over shapes, conformers and spins, with the learned potential OrbMol-v2, 3 runs (5 to 34 atoms): 16 to 425 s each on 4 vCPUs (AMD EPYC).", "PBE0-D3(BJ) relaxations and vibrations, in the DFT code, 2 runs (29 to 34 atoms): 170 to 849 s each on 16 vCPUs (AMD EPYC).", "single points in four functionals, with PBE0's charges and bond orders, in the DFT code, 3 runs (29 to 34 atoms): 100 to 283 s each on 16 vCPUs (AMD EPYC).", "PBE0-D3(BJ) relaxations and vibrations, in the DFT code (5 atoms): 31 s on 4 vCPUs (AMD EPYC).", "single points in four functionals, with PBE0's charges and bond orders, in the DFT code (5 atoms): 21 s on 4 vCPUs (AMD EPYC).", "CCSD(T) in a triple-zeta basis, and MP2 in a quadruple-zeta one, in the DFT code, 3 runs (29 to 34 atoms): 39 to 86 s each on one H200.", "CCSD(T) in a triple-zeta basis, and MP2 in a quadruple-zeta one, in the DFT code (5 atoms): 10 s on 4 vCPUs (AMD EPYC).", "search for the saddle point, with the learned potential OrbMol-v2 (34 atoms): 2,023 s on 4 vCPUs (AMD EPYC).", "PBE0-D3(BJ) saddle search and vibrations, in the DFT code (34 atoms): 1,858 s on 16 vCPUs (AMD EPYC)."]}